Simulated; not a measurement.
{"formula": "C", "space_group": "P6_3/mmc", "property": "phonon-limited electrical resistivity", "method": {"name": "An attempt at harmonic phonons and their coupling to the electrons by linear response in r²SCAN, without spin–orbit coupling, and then at the Boltzmann equation, whose result our own script scales to the converged plasma energy", "program": "dft", "known_error": "In our tests it gave 0.8 to 1.4 times the measured resistivities of 15 elements, and over twice that of Cd. Those runs had passed the checks that this one failed."}, "notes": ["The second relaxation and the linear response have no dispersion forces."], "caution": "The crystal's structure or ground state is in some doubt; see the notes after the results.", "structure": {"cell": {"a": 2.455, "c": 6.679}, "sites": [["C", "2b", 0, 0, 0.25], ["C", "2c", "1/3", "2/3", 0.25]], "relaxed_in": "r²SCAN+rVV10", "starting_structure": "a measured one from the Crystallography Open Database"}, "values": {"resistivity_300K_microohm_cm": null}, "ground_state": {"method": "r²SCAN+rVV10", "program": "dft", "energy_above_hull_meV_per_atom": 0, "magnetic_order": "none"}, "notes_on_the_results": {"notes": ["No value is given. It is a semimetal or a poor metal, with a plasma energy of 0.5 eV in r²SCAN, whose few carriers depend too much on the functional and the mesh.", "Along one direction its plasma energy is only 0.035 eV, so it hardly conducts that way, and the Boltzmann equation is unsure there. Its Fermi surface has features that are too fine for the mesh. The run's numbers follow all the same. They may be far off.", "The DFT code relaxed the crystal again in r²SCAN, where its volume is 5.7% larger and its cell's proportions change by 6%. Linear response gave its harmonic phonons and their coupling to the electrons, on a mesh that stands for a supercell 14 Å wide. The electrons' smearing of 0.4 eV, with which the phonons were calculated, can hide a weak charge-density wave.", "By the Boltzmann equation, phonons give a perfect crystal 13.1 μΩ cm at 300 K, as the inverse of its mean conductivity. It is 8.73 in the plane of a and b, and 10824 along c.", "Carriers, in r²SCAN: a plasma energy of 0.45 eV, 0.00 states per eV per atom at the Fermi level, and a root mean square speed of 0.41 × 10⁶ m/s. The plasma energy is a root mean square over directions.", "Scattering: λ = 0.07, and λ_tr = 0.04 with each collision counted by how much it turns the current. Half of λ_tr comes from phonons under 5.1 meV. The lifetime, by Drude's formula, is 1830 fs.", "In μΩ cm, the resistivity is 1207 λ_tr over the square of the plasma energy in eV, times 0.71 for how fully 300 K excites the phonons, and times 0.08 for the rest: the current favours the states that scatter least, and the bands change within kT of the Fermi level. With only the temperature and the phonons' excitation changed, as in Ziman's formula, it rises by 0.374% per K at 300 K, and falls to 3.1 μΩ cm at 77 K, where that formula errs high.", "The mean free path, weighted by the current, is 905 nm. A square wire 8 nm wide along a, the best of three directions at right angles, would have 370 μΩ cm, if its walls scatter every electron diffusely. That isn't converged, so it isn't among the values.", "By Drude's formula, the resistivity is scaled from the plasma energy on the Fermi surface's mesh to the converged one. The mean free path isn't scaled, and its change with the mesh isn't given. With an eighth of the points on the mesh for the Fermi surface, the resistivity comes out 96% lower, and changes by up to 279% along single directions, and the wire's differs by 145%. The density of states on the mesh for the Fermi surface is 294% above the converged one, so λ is probably about as much too high. A narrower mesh of phonons, which stands for a supercell 12 Å wide, gave no numbers.", "The remaining notes are on the crystal's structure and ground state.", "The ground state's bands, in r²SCAN+rVV10, touch or overlap only slightly, and that functional can close a real gap."]}, "run_times": {"this_property": ["r²SCAN single point (4 atoms, 324 k-points): 1 s on 4 vCPUs (AMD EPYC).", "r²SCAN relaxation (4 atoms, 1,350 k-points, 8 steps): 21 s on 4 vCPUs (AMD EPYC).", "r²SCAN relaxation (4 atoms, 7,290 k-points, 4 steps): 7 s on 16 vCPUs (AMD EPYC).", "r²SCAN DFPT electron–phonon coupling with its ground state, Boltzmann resistivity and Eliashberg equations, stopped by an error (4 atoms, 1,350 k-points, 50-point q-mesh): 16 min on 16 vCPUs (Intel Xeon).", "r²SCAN DFPT electron–phonon coupling with its ground state, Boltzmann resistivity and Eliashberg equations (4 atoms, 1,944 k-points, 72-point q-mesh, 36,864-point fine k- and q-mesh): 13 min on 16 vCPUs (AMD EPYC).", "Together these used 7.8 vCPU-hours."]}}